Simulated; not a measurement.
{"formula": "Li3Gd(BO3)2", "space_group": "P2_1/c", "property": "phonon spectrum", "method": {"name": "harmonic phonons by finite displacements in r²SCAN", "program": "The DFT code for the forces and phonopy 4.13 for the interpolation, with our own scripts for the force constants and sums", "known_error": "In our tests of r²SCAN on magnetic insulators, mostly with a U, the highest optical frequency at Γ, without any longitudinal shift, was typically 1% from the measured one and at worst 35% (17 crystals), and the entropy, which lacks the spins' part, up to 22% too low (4)."}, "notes": ["The force constants are from frozen waves at 8 distinct wavevectors, on a superlattice that is at least 12 Å across.", "The LO–TO splitting is from Born charges and ε∞ found by perturbation theory with PBEsol, on the crystal as relaxed in PBEsol, so the longitudinal modes and the highest frequency are less sure than the rest.", "The optical frequencies at Γ are without the shift of the longitudinal modes.", "The sums over the modes are given whether or not the crystal survives to each temperature, and leave out anharmonicity, thermal expansion and the spins' part.", "An instability between the calculated wavevectors could be missed, as could a weak one to a uniform strain.", "The Debye temperature is that of a Debye spectrum with the same mean frequency, and can lie far from the usual one, which rests on the sound waves.", "The dispersion's lines are in the reciprocal axes of the conventional cell, and run from Γ up to the wave that doubles the primitive cell. A point with * is interpolated, which is least sure for the lowest branches, and can make a real mode imaginary. At ζ = 0 the longitudinal modes have their shift for that direction. Only the lowest and the highest modes are listed, and … stands for the rest.", "Wavevectors q are in the reciprocal axes of the conventional cell.", "The remaining notes are on the crystal's structure and ground state.", "The gap in r²SCAN is typically 20 to 30% too narrow, by our tests.", "r²SCAN can choose the wrong magnetic order, or give one to a crystal that really has none."], "caution": "The crystal's structure or ground state is in some doubt; see the notes after the results.", "values": {"has_imaginary_modes": false, "highest_frequency_cm-1": 1413, "optical_frequencies_at_gamma_cm-1": [74, 88, 103, 103, 104, 119, 135, 135, 145, 146, 147, 153, 156, 162, 166, 173, 176, 181, 184, 185, 199, 210, 210, 220, 221, 227, 228, 228, 232, 232, 233, 238, 249, 252, 255, 262, 263, 266, 273, 275, 278, 282, 284, 286, 288, 294, 296, 299, 301, 305, 308, 313, 319, 322, 329, 331, 332, 335, 337, 347, 354, 357, 357, 363, 370, 377, 393, 396, 397, 417, 417, 425, 430, 433, 437, 444, 446, 475, 479, 489, 492, 520, 522, 523, 528, 531, 550, 551, 552, 560, 575, 576, 578, 587, 593, 595, 604, 616, 620, 622, 627, 630, 638, 639, 642, 659, 659, 665, 672, 736, 737, 742, 746, 756, 761, 766, 766, 915, 918, 921, 923, 951, 953, 954, 957, 1188, 1198, 1203, 1213, 1235, 1247, 1272, 1272, 1286, 1293, 1305, 1306, 1333, 1351, 1374, 1380], "highest_longitudinal_frequency_at_gamma_cm-1": 1413, "frequencies_at_zone_boundary_cm-1": {"q = (0, 0, 1/2)": [56, 56, 62, 62, 96, 96, 101, 101, 125, 125, 132, 132, 145, 145, 162, 162, 168, 168, 173, 173, 182, 182, 196, 196, 215, 215, 220, 220, 223, 223, 228, 228, 234, 234, 246, 246, 250, 250, 261, 261, 270, 270, 272, 272, 287, 287, 289, 289, 294, 294, 299, 299, 302, 302, 314, 314, 326, 326, 329, 329, 346, 346, 352, 352, 358, 358, 372, 372, 392, 392, 395, 395, 417, 417, 430, 430, 438, 438, 456, 456, 483, 483, 495, 495, 518, 518, 528, 528, 550, 550, 556, 556, 578, 578, 580, 580, 589, 589, 602, 602, 618, 618, 624, 624, 633, 633, 640, 640, 659, 659, 667, 667, 737, 737, 743, 743, 759, 759, 768, 768, 917, 917, 922, 922, 952, 952, 956, 956, 1193, 1193, 1218, 1218, 1259, 1259, 1276, 1276, 1296, 1296, 1317, 1317, 1342, 1342, 1378, 1378], "q = (1/2, 0, 0)": [64, 65, 71, 84, 85, 92, 93, 115, 117, 119, 129, 131, 146, 148, 149, 157, 161, 161, 174, 177, 177, 191, 191, 206, 208, 208, 215, 221, 225, 228, 230, 231, 233, 236, 240, 251, 252, 257, 257, 264, 267, 273, 278, 282, 287, 288, 288, 294, 295, 296, 305, 306, 309, 311, 312, 313, 317, 325, 326, 331, 335, 339, 339, 344, 356, 360, 361, 365, 386, 391, 401, 401, 418, 420, 421, 422, 437, 448, 457, 462, 484, 486, 503, 508, 518, 531, 533, 536, 538, 542, 548, 550, 561, 573, 578, 580, 590, 595, 603, 605, 612, 616, 622, 628, 636, 636, 642, 643, 651, 652, 672, 672, 736, 737, 741, 753, 755, 761, 766, 768, 915, 918, 921, 923, 951, 953, 954, 957, 1188, 1196, 1207, 1228, 1246, 1248, 1264, 1273, 1274, 1296, 1314, 1330, 1353, 1374, 1376, 1402], "q = (1/2, 0, 1/2)": [68, 68, 71, 71, 88, 88, 107, 107, 112, 112, 131, 131, 147, 147, 157, 157, 165, 165, 169, 169, 186, 186, 191, 191, 211, 211, 219, 219, 228, 228, 234, 234, 235, 235, 249, 249, 258, 258, 259, 259, 268, 268, 280, 280, 287, 287, 292, 292, 297, 297, 299, 299, 313, 313, 316, 316, 323, 323, 331, 331, 333, 333, 343, 343, 358, 358, 362, 362, 393, 393, 408, 408, 423, 423, 432, 432, 436, 436, 445, 445, 486, 486, 500, 500, 519, 519, 528, 528, 546, 546, 551, 551, 575, 575, 576, 576, 588, 588, 609, 609, 616, 616, 623, 623, 633, 633, 646, 646, 652, 652, 669, 669, 737, 737, 746, 746, 760, 760, 766, 766, 917, 917, 922, 922, 952, 952, 956, 956, 1190, 1190, 1212, 1212, 1256, 1256, 1266, 1266, 1278, 1278, 1336, 1336, 1344, 1344, 1402, 1402], "q = (1/2, 1/2, 1/2)": [70, 70, 85, 85, 85, 85, 107, 107, 125, 125, 132, 132, 142, 142, 157, 157, 166, 166, 181, 181, 190, 190, 191, 191, 217, 217, 217, 217, 233, 233, 237, 237, 241, 241, 246, 246, 250, 250, 258, 258, 264, 264, 277, 277, 282, 282, 291, 291, 296, 296, 305, 305, 310, 310, 314, 314, 322, 322, 325, 325, 329, 329, 339, 339, 362, 362, 372, 372, 393, 393, 397, 397, 420, 420, 425, 425, 439, 439, 445, 445, 486, 486, 497, 497, 516, 516, 526, 526, 542, 542, 549, 549, 576, 576, 580, 580, 597, 597, 603, 603, 620, 620, 624, 624, 633, 633, 646, 646, 653, 653, 669, 669, 745, 745, 752, 752, 762, 762, 764, 764, 919, 919, 920, 920, 953, 953, 955, 955, 1198, 1198, 1209, 1209, 1257, 1257, 1259, 1259, 1295, 1295, 1314, 1314, 1329, 1329, 1387, 1387], "q = (1/2, 1/2, 0)": [70, 70, 81, 81, 94, 94, 113, 113, 119, 119, 127, 127, 150, 150, 161, 161, 166, 166, 179, 179, 188, 188, 197, 197, 205, 205, 219, 219, 226, 226, 228, 228, 236, 236, 250, 250, 256, 256, 260, 260, 267, 267, 273, 273, 281, 281, 288, 288, 300, 300, 309, 309, 310, 310, 315, 315, 319, 319, 323, 323, 334, 334, 338, 338, 356, 356, 376, 376, 390, 390, 395, 395, 418, 418, 425, 425, 439, 439, 456, 456, 487, 487, 506, 506, 513, 513, 524, 524, 533, 533, 554, 554, 576, 576, 579, 579, 588, 588, 607, 607, 619, 619, 626, 626, 637, 637, 642, 642, 658, 658, 667, 667, 746, 746, 752, 752, 761, 761, 764, 764, 918, 918, 921, 921, 953, 953, 955, 955, 1195, 1195, 1216, 1216, 1245, 1245, 1272, 1272, 1291, 1291, 1314, 1314, 1329, 1329, 1385, 1385], "q = (0, 1/2, 1/2)": [75, 75, 92, 92, 94, 94, 111, 111, 114, 114, 125, 125, 155, 155, 170, 170, 170, 170, 181, 181, 189, 189, 192, 192, 199, 199, 212, 212, 224, 224, 228, 228, 244, 244, 246, 246, 260, 260, 263, 263, 267, 267, 274, 274, 282, 282, 285, 285, 290, 290, 294, 294, 312, 312, 317, 317, 322, 322, 324, 324, 337, 337, 353, 353, 364, 364, 368, 368, 390, 390, 392, 392, 421, 421, 427, 427, 439, 439, 450, 450, 488, 488, 500, 500, 514, 514, 522, 522, 540, 540, 547, 547, 577, 577, 585, 585, 588, 588, 609, 609, 622, 622, 624, 624, 634, 634, 635, 635, 663, 663, 666, 666, 747, 747, 756, 756, 758, 758, 763, 763, 919, 919, 920, 920, 953, 953, 955, 955, 1205, 1205, 1207, 1207, 1258, 1258, 1262, 1262, 1291, 1291, 1297, 1297, 1341, 1341, 1381, 1381], "q = (0, 1/2, 0)": [76, 76, 84, 84, 97, 97, 100, 100, 114, 114, 127, 127, 150, 150, 171, 171, 176, 176, 178, 178, 183, 183, 200, 200, 201, 201, 211, 211, 224, 224, 231, 231, 240, 240, 250, 250, 254, 254, 267, 267, 273, 273, 278, 278, 280, 280, 286, 286, 288, 288, 296, 296, 308, 308, 308, 308, 324, 324, 335, 335, 344, 344, 347, 347, 365, 365, 373, 373, 391, 391, 394, 394, 420, 420, 424, 424, 438, 438, 449, 449, 484, 484, 501, 501, 516, 516, 522, 522, 535, 535, 549, 549, 578, 578, 579, 579, 589, 589, 608, 608, 617, 617, 628, 628, 634, 634, 640, 640, 660, 660, 670, 670, 747, 747, 754, 754, 756, 756, 771, 771, 918, 918, 920, 920, 953, 953, 955, 955, 1195, 1195, 1212, 1212, 1240, 1240, 1274, 1274, 1287, 1287, 1302, 1302, 1338, 1338, 1385, 1385]}, "dispersion_cm-1": {"(ζ, 0, 0)": {"ζ = 0": [0, 0, 0, 74, 88, 103, 104, 104, 119, 135, 135, 145, 146, 147, 153, 156, 162, "…", 1333, 1351, 1370, 1380, 1399], "ζ = 1/4*": [36, 37, 63, 81, 87, 92, 99, 110, 111, 133, 133, 140, 144, 147, 150, "…", 1331, 1352, 1372, 1378, 1400], "ζ = 1/2": [64, 65, 71, 84, 85, 92, 93, 115, 117, 119, 129, 131, 146, 148, 149, "…", 1330, 1353, 1374, 1376, 1402]}, "(0, ζ, 0)": {"ζ = 0": [0, 0, 0, 74, 88, 103, 103, 104, 119, 135, 138, 145, 147, 153, 153, 156, 162, "…", 1306, 1333, 1374, 1380, 1388], "ζ = 1/4*": [41, 44, 65, 84, 92, 99, 104, 106, 112, 128, 129, 135, 145, 156, 162, "…", 1308, 1332, 1359, 1383, 1387], "ζ = 1/2": [76, 76, 84, 84, 97, 97, 100, 100, 114, 114, 127, 127, 150, 150, 171, 171, 176, 176, 178, 178, 183, 183, 200, 200, 201, 201, 211, 211, 224, 224, "…", 1274, 1274, 1287, 1287, 1302, 1302, 1338, 1338, 1385, 1385]}, "(0, 0, ζ)": {"ζ = 0": [0, 0, 0, 74, 88, 103, 103, 104, 119, 135, 135, 145, 146, 147, 153, 158, 162, "…", 1321, 1333, 1351, 1375, 1380], "ζ = 1/4*": [30, 34, 55, 74, 81, 97, 100, 108, 122, 131, 133, 140, 147, 148, 150, "…", 1320, 1336, 1348, 1376, 1379], "ζ = 1/2": [56, 56, 62, 62, 96, 96, 101, 101, 125, 125, 132, 132, 145, 145, 162, 162, 168, 168, 173, 173, 182, 182, 196, 196, 215, 215, 220, 220, 223, 223, "…", 1276, 1276, 1296, 1296, 1317, 1317, 1342, 1342, 1378, 1378]}}, "density_of_states": {"bin_width_cm-1": 100, "percent_of_modes": [4, 12, 19, 14, 8, 10, 10, 6, 0, 6, 0, 1, 6, 4, 0]}, "mean_frequency_cm-1": 511, "mean_frequency_by_element_cm-1": {"Li": 429, "Gd": 138, "B": 900, "O": 484}, "debye_temperature_of_the_mean_frequency_K": 980, "widest_gap_cm-1": 231, "branch_groups": [{"branches": 72, "range_cm-1": [0, 408], "kinetic_energy_percent": {"O": 56, "Li": 21, "Gd": 16}}, {"branches": 8, "range_cm-1": [416, 467], "kinetic_energy_percent": {"Li": 78, "O": 19}}, {"branches": 32, "range_cm-1": [475, 672], "kinetic_energy_percent": {"O": 50, "Li": 45}}, {"branches": 8, "range_cm-1": [736, 774], "kinetic_energy_percent": {"B": 73, "O": 25}}, {"branches": 4, "range_cm-1": [915, 924], "kinetic_energy_percent": {"O": 98}}, {"branches": 4, "range_cm-1": [951, 957], "kinetic_energy_percent": {"O": 98}}, {"branches": 4, "range_cm-1": [1188, 1228], "kinetic_energy_percent": {"B": 73, "O": 27}}, {"branches": 12, "range_cm-1": [1235, 1413], "kinetic_energy_percent": {"B": 73, "O": 26}}], "zero_point_energy_meV_per_atom": 95.0, "vibrational_free_energy_meV_per_atom": {"50 K": 95, "100 K": 94, "200 K": 88, "298 K": 75, "600 K": 7, "1000 K": -134}, "vibrational_entropy_J_per_K_mol_atoms": {"50 K": 0.7, "100 K": 3.1, "200 K": 9.1, "298 K": 14.8, "600 K": 28.0, "1000 K": 39.5}, "isochoric_heat_capacity_J_per_K_mol_atoms": {"50 K": 1.7, "100 K": 5.6, "200 K": 12.1, "298 K": 16.0, "600 K": 21.4, "1000 K": 23.5}, "isochoric_specific_heat_at_298_K_J_per_g_K": 0.651, "mean_on_site_force_constant_N_per_m": {"Li": 83, "Gd": 247, "B": 626, "O": 314}, "rms_displacement_along_one_axis_at_298_K_Å": {"Li": 0.108, "Gd": 0.071, "B": 0.078, "O": 0.089}, "rms_displacement_along_one_axis_at_0_K_Å": {"Li": 0.081, "Gd": 0.031, "B": 0.053, "O": 0.058}, "rms_displacement_by_axis_at_298_K_Å": {"Li": {"a": 0.107, "b": 0.107, "c": 0.11}, "Gd": {"a": 0.068, "b": 0.077, "c": 0.065}, "B": {"a": 0.074, "b": 0.081, "c": 0.076}, "O": {"a": 0.084, "b": 0.098, "c": 0.085}}}, "structure": {"cell": {"a": 8.732, "b": 6.393, "c": 10.071, "beta": 117.01}, "sites": [["Li", "4e", 0.1054, 0.2437, 0.478], ["Li", "4e", 0.2041, 0.5613, 0.1662], ["Li", "4e", 0.3366, 0.7209, 0.5419], ["Gd", "4e", 0.3175, 0.0265, 0.2995], ["B", "4e", 0.0409, 0.6632, 0.8235], ["B", "4e", 0.4482, 0.1702, 0.1066], ["O", "4e", 0.0888, 0.7108, 0.7132], ["O", "4e", 0.1176, 0.2097, 0.6871], ["O", "4e", 0.1643, 0.5598, 0.9484], ["O", "4e", 0.2968, 0.0636, 0.0595], ["O", "4e", 0.4401, 0.6788, 0.2424], ["O", "4e", 0.4905, 0.2163, 0.5125]], "relaxed_in": "r²SCAN", "starting_structure": "a measured one from the Crystallography Open Database"}, "ground_state": {"method": "r²SCAN", "program": "dft", "energy_above_hull_meV_per_atom": 0, "magnetic_order": "antiferromagnetic", "kind_of_order_is_decided_in_this_method": false}, "notes_on_the_results": {"notes": ["The zone's boundary is listed only where a wave doubles the cell. The softest mode there has 60% of its kinetic energy on Gd and 28% on O, and moves the atoms mostly along b.", "The forces are those of its calculated antiferromagnetic order at 0 K.", "The remaining notes are on the crystal's structure and ground state.", "The magnetic order is undecided, since the lowest states are too close to rank with confidence."]}, "run_times": {"this_property": ["r²SCAN single point, 330 runs (spin-polarised): from 28 s (48 atoms, 32 k-points) to 1.9 min (96 atoms, 16 k-points) on 16 vCPUs, summing to 6.5 h.", "PBEsol single point, 2 runs (48 atoms, spin-polarised): 28 s (24 k-points) and 44 s (84 k-points) on 16 vCPUs.", "PBEsol relaxation (48 atoms, 24 k-points, spin-polarised, 5 steps): 27 s on 16 vCPUs (AMD EPYC).", "PBEsol single point with band energies, 3 runs (48 atoms, 84 k-points, spin-polarised): from 64 s (bands at 20 k-points) to 96 s (bands at 48 k-points) on 16 vCPUs (AMD EPYC), summing to 4.2 min.", "PBEsol DFPT permittivity and Born charges with their ground state (48 atoms, 24 k-points, further k-points of its own for the field's response, spin-polarised): 97 s on 16 vCPUs (AMD EPYC).", "phonopy, phonon spectrum and thermal properties from given force constants (48 atoms): 19 s on 4 vCPUs (AMD EPYC).", "phonopy, phonon density of states from given force constants (48 atoms): 7 s on 4 vCPUs (AMD EPYC).", "phonopy, phonon dispersion from given force constants (48 atoms): 2 s on 4 vCPUs (AMD EPYC).", "Together these used 106 vCPU-hours."]}}